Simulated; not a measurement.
{"formula": "CuGa2(SeO3)4", "space_group": "P2_1/c", "property": "band gap", "method": {"name": "HSE06, without phonons or spin–orbit coupling", "program": "dft", "known_error": "In our tests on nine magnetic oxides of copper, HSE06's gap was always wider than the measured one, by 1.4 eV on average."}, "notes": ["Excitations within a partly filled d shell can absorb light far below this gap.", "Coordinates of k are in the reciprocal axes of the conventional cell.", "The remaining notes are on the crystal's structure and ground state.", "r²SCAN+rVV10 can choose the wrong magnetic order, or give one to a crystal that really has none."], "caution": "The crystal's structure or ground state is in some doubt; see the notes after the results.", "values": {"band_gap_eV": 4.0, "gap_type": "direct", "valence_top_at": "Γ", "conduction_bottom_at": "Γ", "least_direct_gap_eV": 4.0, "sizes_of_the_largest_moments_within_atomic_spheres_μB": {"Cu": 0.77}}, "structure": {"cell": {"a": 16.795, "b": 4.558, "c": 14.849, "beta": 115.64}, "sites": [["Cu", "2a", 0, 0, 0], ["Cu", "2b", 0.5, 0, 0], ["Ga", "4e", 0.0802, 0.0848, 0.7288], ["Ga", "4e", 0.4177, 0.6082, 0.1513], ["Se", "4e", 0.1082, 0.6111, 0.9032], ["Se", "4e", 0.1814, 0.5683, 0.6612], ["Se", "4e", 0.318, 0.0972, 0.985], ["Se", "4e", 0.3931, 0.1361, 0.2987], ["O", "4e", 0.0112, 0.7587, 0.8984], ["O", "4e", 0.0423, 0.1047, 0.3013], ["O", "4e", 0.0945, 0.7067, 0.1441], ["O", "4e", 0.1269, 0.0956, 0.0482], ["O", "4e", 0.1449, 0.6257, 0.3513], ["O", "4e", 0.18, 0.1856, 0.2456], ["O", "4e", 0.3162, 0.6728, 0.5647], ["O", "4e", 0.3534, 0.0983, 0.7118], ["O", "4e", 0.3706, 0.567, 0.4229], ["O", "4e", 0.4076, 0.195, 0.5578], ["O", "4e", 0.4563, 0.5767, 0.7568], ["O", "4e", 0.4916, 0.2209, 0.887]], "relaxed_in": "r²SCAN+rVV10", "starting_structure": "a calculated one from the Materials Project"}, "ground_state": {"method": "r²SCAN+rVV10", "program": "dft", "energy_above_hull_meV_per_atom": 0, "band_gap_eV": 1.74, "magnetic_order": "antiferromagnetic", "kind_of_order_is_decided_in_this_method": false}, "notes_on_the_results": {"notes": ["The conduction bands are as low at the zone-boundary point k = (0.5, 0, −0.5), to within 0.01 eV.", "The remaining notes are on the crystal's structure and ground state.", "The magnetic order is undecided, since the lowest states are too close to rank with confidence.", "The gap depends on the order: in r²SCAN+rVV10 and on the same k-points, another state, with a net moment of 0.5 μB per formula unit, has a gap that is 0.07 eV narrower."]}, "run_times": {"this_property": ["HSE06 single point with band energies (76 atoms, 4 k-points, bands at 3 k-points, spin-polarised): 2.1 min on 32 vCPUs (AMD EPYC)."]}}